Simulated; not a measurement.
{"formula": "Ti5RhPt2", "space_group": "P-4m2", "property": "electric field gradients and quadrupole couplings", "method": {"name": "r²SCAN", "program": "dft", "known_error": "These runs use's own PAW data, which differ from the ground state's."}, "notes": ["The gradients are for atoms at rest. Vzz is the tensor's principal value of largest size. A coupling is the size of eQVzz/h, for the isotope's tabulated quadrupole moment Q (Stone, IAEA, INDC(NDS)-0833, 2021). A site's number counts its element's sites in the structure's order.", "Spin–orbit coupling is left out, which can move the gradients at and beside Pt. In our tests it moved some heavy elements' by next to nothing, and Bi's in Bi₂Se₃ by over half.", "We haven't compared a gradient at Pt with measurement, so the known error doesn't cover it."], "caution": "Some of these results are doubtful; see the notes after them.", "structure": {"cell": {"a": 4.97, "c": 4.986}, "sites": [["Ti", "1a", 0, 0, 0], ["Ti", "4k", 0.2516, 0.5, 0.2642], ["Rh", "1d", 0, 0, 0.5], ["Pt", "2g", 0, 0.5, 0.7753]], "relaxed_in": "r²SCAN", "starting_structure": "a guess, made by putting other elements into another crystal's structure, and relaxing or resizing it with learned potentials"}, "values": {"sites": {"Ti1": {"Vzz_1e21_V_per_m2": 0.64, "asymmetry": 0.0, "isotope": "49Ti", "quadrupole_coupling_size_MHz": 3.8, "highest_NQR_line_MHz": 0.814}, "Ti2": {"Vzz_1e21_V_per_m2": 3.32, "asymmetry": 0.71, "isotope": "49Ti", "quadrupole_coupling_size_MHz": 19.8, "highest_NQR_line_MHz": 4.02}, "Rh": {"Vzz_1e21_V_per_m2": 16.9, "asymmetry": 0.0}, "Pt": {"Vzz_1e21_V_per_m2": 6.74, "asymmetry": 0.16, "Vzz_axis": "at right angles to c"}}}, "ground_state": {"method": "r²SCAN", "program": "dft", "energy_above_hull_meV_per_atom": 0, "magnetic_order": "none"}, "notes_on_the_results": {"notes": ["By Löwdin's projections in the DFT code, Pt's d orbitals hold 8.85 electrons, and dxy + dx²−y² − (dxz + dyz)/2 − dz² is +0.02, with z along the axis of Vzz. These counts move charge from anions to cations, so they compare only between sites with like neighbours, and to about 0.03 electron. A positive imbalance makes Vzz more positive, but uneven p orbitals, which aren't counted, often outweigh it.", "The gradient at Pt is what is left of large parts that cancel.", "At Ti1, Ti2 and Rh, a coarser mesh of k-points may change the gradient by up to a quarter, or by 0.04 × 10²¹ V/m² where it is small."]}, "run_times": {"this_property": ["r²SCAN single point with electric field gradients (8 atoms, 3,168 k-points): 2.4 min on 4 vCPUs (Intel Xeon).", "r²SCAN single point with electric field gradients on a coarser k-mesh as a check (8 atoms, 1,458 k-points): 84 s on 4 vCPUs (Intel Xeon).", "r²SCAN single point (8 atoms, 686 k-points): 45 s on 4 vCPUs (AMD EPYC).", "Together these used 18 vCPU-minutes."]}}